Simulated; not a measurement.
{"formula": "CaCdAsH", "space_group": "R-3m", "property": "relaxed structure and formation energy", "method": {"name": "r²SCAN", "program": "dft", "known_error": "On compounds other than oxides and halides in our tests, it missed measured formation enthalpies by 0.06 eV per atom and volumes by 1.6% on average. Its competing phases and elements may have used any of our builds. Put on one zero, their energies agreed within 0.13 meV per atom in nine of ten, but about one magnetic run in fifty ended in another state."}, "notes": ["A learned potential took the relaxation's first steps, and DFT finished it. No distortion of lower symmetry was looked for, except any that an order of spins or orbitals brings, so the crystal may be unstable against one.", "The hull is built from a list of measured and predicted phases of these elements, in the same method. Most of those were relaxed by a learned potential and then loosely by DFT, which in a few left the potential's cell as it was.", "The formation energy leaves out zero-point energy, which matters with so much hydrogen.", "A label such as Ca1 counts that element's sites, in the structure's order.", "The formation energy is relative to fcc Ca, hcp Cd, black As (not its usual form) and H₂ molecules.", "Our list of phases has no other structure of this formula, so none was compared.", "The gap in r²SCAN is typically 20 to 30% too narrow, by our tests."], "structure": {"cell": {"a": 4.363, "c": 29.232}, "sites": [["Ca", "3a", 0, 0, 0], ["Ca", "3b", 0, 0, 0.5], ["Cd", "6c", 0, 0, 0.2446], ["As", "6c", 0, 0, 0.3938], ["H", "6c", 0, 0, 0.1797]], "relaxed_in": "r²SCAN", "before_relaxation": {"source": "a calculated one from the Alexandria database", "space_group": "R-3m", "cell": {"a": 4.392, "c": 29.268}, "sites": [["Ca", "3a", 0, 0, 0], ["Ca", "3b", 0, 0, 0.5], ["Cd", "6c", 0, 0, 0.2443], ["As", "6c", 0, 0, 0.3933], ["H", "6c", 0, 0, 0.179]]}}, "values": {"formation_energy_eV_per_atom": -0.71, "energy_above_hull_meV_per_atom": 8, "cohesive_energy_eV_per_atom": 2.8, "band_gap_eV": 1.3, "gap_is_direct": false, "least_direct_gap_eV": 1.66, "density_g_per_cm3": 4.72, "volume_Å3_per_atom": 20.08, "magnetic_order": "none", "dimensions_of_bonding": 3, "is_polar": false, "nearest_neighbours_Å": {"Cd–H": 1.9, "Ca–H": 2.55, "Cd–As": 2.65, "Ca–As": 3.08}, "neighbours": {"Ca1": "6 As at 3.08 Å [CaAs₆ octahedron]", "Ca2": "6 H at 2.55 Å and 2 As at 3.10 Å (As–Ca–As 180°)", "Cd": "1 H at 1.90 Å and 3 As at 2.65 Å [CdHAs₃ tetrahedron]", "As": "3 Cd at 2.65 Å and 4 Ca (3 at 3.08 and 1 at 3.10 Å)", "H": "1 Cd at 1.90 Å and 3 Ca at 2.55 Å"}, "shortest_distances_of_other_pairs_Å": {"Ca–Cd": 3.4}, "lowest_mixture_of_other_formulas": [{"formula": "CaCd2As2", "space_group": "P-3m1", "share_of_atoms": 0.625, "formation_energy_eV_per_atom": -0.746, "structure_is_from": "the Materials Project"}, {"formula": "CaH2", "space_group": "Pnma", "share_of_atoms": 0.375, "formation_energy_eV_per_atom": -0.673, "structure_is_from": "the Materials Project"}], "energy_above_that_mixture_meV_per_atom": 8}, "notes_on_the_results": {"notes": ["Through its 6 As, Ca1 shares edges with 6 Ca and 6 Cd, and corners with 6 Ca (Ca–As–Ca 125°) and 6 Cd. Through its 2 As and 6 H, Ca2 shares edges with 6 Ca and 6 Cd, and corners with 6 Ca. Through its 3 As and 1 H, Cd shares edges with 6 Ca, and corners with 3 Ca and 6 Cd (Cd–As–Cd 111°).", "No moments survive from a start with parallel spins.", "The band gap is indirect, from Γ to the zone-boundary point k = (0, 0.5, 1). The least direct gap lies at the zone-boundary point k = (0, 0, 1.5). Here k is in the reciprocal axes of the conventional cell."]}, "run_times": {"relaxation_and_ground_state": ["The learned potential PET-MAD, first guess at the structure, which DFT may not use (8 atoms): 11 s on 4 vCPUs (Intel Xeon).", "r²SCAN single point, 2 runs (8 atoms): 4 s (64 k-points, spin-polarised) and 8 s (338 k-points) on 4 vCPUs (Intel Xeon).", "r²SCAN relaxation (8 atoms, 64 k-points, 5 steps): 9 s on 4 vCPUs (Intel Xeon).", "r²SCAN single point with band energies, 2 runs (8 atoms, 64 k-points): 8 s (bands at 14 k-points) and 9 s (bands at 49 k-points) on 4 vCPUs (Intel Xeon).", "Together these used 3.3 vCPU-minutes."]}}